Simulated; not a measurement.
{"formula": "Zn2(O2)F4", "space_group": "C2/m", "property": "phonon spectrum", "method": {"name": "harmonic phonons by finite displacements in r²SCAN+rVV10", "program": "The DFT code for the forces and phonopy 4.13 for the interpolation, with our own scripts for the force constants and sums", "known_error": "In our tests of r²SCAN on magnetic insulators, mostly with a U, the highest optical frequency at Γ, without any longitudinal shift, was typically 1% from the measured one and at worst 35% (17 crystals), and the entropy, which lacks the spins' part, up to 22% too low (4)."}, "notes": ["The force constants are from frozen waves at 12 distinct wavevectors, on a superlattice that is at least 10 Å across.", "Its magnetic state has less symmetry than its space group, as has any distortion that comes with it, which can split modes, and where it makes two kinds of one named point, the softer is listed.", "The LO–TO splitting is from Born charges and ε∞ found by perturbation theory with PBEsol, on the crystal as relaxed in PBEsol, so the longitudinal modes and the highest frequency are less sure than the rest.", "The sums over the modes are given whether or not the crystal survives to each temperature, and leave out anharmonicity, thermal expansion and the spins' part.", "An instability between the calculated wavevectors could be missed, as could a weak one to a uniform strain.", "The Debye temperature is that of a Debye spectrum with the same mean frequency, and can lie far from the usual one, which rests on the sound waves.", "The dispersion's lines are in the reciprocal axes of the conventional cell, and run from Γ up to the wave that doubles the primitive cell. A point with * is interpolated, which is least sure for the lowest branches, and can make a real mode imaginary. At ζ = 0 the longitudinal modes have their shift for that direction. The moments make some equivalent directions unlike. Each line is only one of those, and its indices don't say which.", "Wavevectors q are in the reciprocal axes of the conventional cell.", "The remaining notes are on the crystal's structure and ground state.", "Where the moments lie on non-metals, the gap in r²SCAN+rVV10 can be far narrower than a hybrid functional's.", "r²SCAN+rVV10 can choose the wrong magnetic order, or give one to a crystal that really has none."], "caution": "Some of these results are doubtful; see the notes after them.", "structure": {"cell": {"a": 14.759, "b": 3.101, "c": 5.385, "beta": 79.15}, "sites": [["Zn", "4i", 0.2478, 0, 0.2507], ["O", "4i", 0.0178, 0, 0.3896], ["F", "4i", 0.1838, 0, 0.6203], ["F", "4i", 0.3175, 0, 0.8847]], "relaxed_in": "r²SCAN+rVV10", "starting_structure": "a calculated one from the Alexandria database"}, "values": {"has_imaginary_modes": null, "highest_frequency_cm-1": 1611, "optical_frequencies_at_gamma_cm-1": [32, 46, 73, 97, 106, 111, 136, 208, 220, 264, 264, 275, 295, 297, 330, 359, 369, 384, 399, 422, 1611], "frequencies_at_zone_boundary_cm-1": {"q = (1, 0, 0)": [11, 16, 30, 35, 40, 71, 94, 105, 110, 136, 208, 220, 264, 264, 275, 295, 297, 330, 359, 384, 399, 414, 422, 1611], "q = (1, 0, 1/2)": [23, 30, 48, 60, 87, 90, 91, 106, 108, 156, 159, 227, 237, 293, 294, 328, 333, 337, 338, 381, 381, 430, 435, 1611], "q = (0, 0, 1/2)": [30, 32, 47, 51, 90, 90, 93, 107, 109, 156, 158, 227, 237, 290, 294, 333, 336, 338, 339, 379, 381, 432, 435, 1611], "q = (1/2, 1/2, 0)": [53, 59, 67, 69, 81, 92, 123, 174, 174, 198, 198, 252, 252, 279, 279, 286, 286, 386, 387, 390, 390, 417, 418, 1593], "q = (1/2, 1/2, 1/2)": [54, 58, 73, 73, 81, 94, 123, 136, 137, 208, 208, 222, 222, 277, 278, 328, 329, 358, 358, 400, 401, 422, 422, 1593]}, "dispersion_cm-1": {"(ζ, 0, 0)": {"ζ = 0": [0, 0, 0, 32, 46, 73, 97, 106, 111, 136, 208, 220, 264, 264, 275, 295, 297, 330, 359, 384, 399, 405, 422, 1611], "ζ = 1/4*": [4, 6, 13, 32, 45, 73, 97, 106, 111, 136, 208, 220, 264, 264, 275, 295, 297, 330, 359, 384, 399, 407, 422, 1611], "ζ = 1/2*": [7, 11, 24, 31, 43, 72, 96, 106, 110, 136, 208, 220, 264, 264, 275, 295, 297, 330, 359, 384, 399, 410, 422, 1611], "ζ = 3/4*": [10, 14, 30, 32, 41, 71, 94, 105, 110, 136, 208, 220, 264, 264, 275, 295, 297, 330, 359, 384, 399, 413, 422, 1611], "ζ = 1": [11, 16, 30, 35, 40, 71, 94, 105, 110, 136, 208, 220, 264, 264, 275, 295, 297, 330, 359, 384, 399, 414, 422, 1611]}, "(0, ζ, 0)": {"ζ = 0": [0, 0, 0, 32, 46, 73, 97, 106, 111, 136, 209, 220, 264, 264, 275, 295, 330, 359, 369, 384, 399, 422, 426, 1611], "ζ = 1/4*": [28, 45, 48, 69, 86, 93, 101, 117, 136, 191, 204, 253, 259, 264, 270, 299, 311, 361, 379, 388, 391, 413, 435, 1602], "ζ = 1/2*": [54, 58, 68, 69, 81, 92, 123, 174, 174, 198, 198, 252, 252, 279, 279, 286, 286, 386, 387, 390, 390, 417, 418, 1593], "ζ = 3/4*": [38, 45, 51, 67, 87, 90, 99, 116, 137, 191, 205, 253, 258, 264, 268, 299, 314, 370, 375, 388, 391, 413, 423, 1602], "ζ = 1": [11, 16, 30, 35, 40, 71, 94, 105, 110, 136, 208, 220, 264, 264, 275, 295, 297, 330, 359, 384, 399, 414, 422, 1611]}, "(0, 0, ζ)": {"ζ = 0": [0, 0, 0, 32, 46, 73, 97, 106, 111, 136, 208, 220, 264, 264, 275, 297, 330, 359, 368, 384, 399, 422, 430, 1611], "ζ = 1/8*": [7, 22, 34, 35, 51, 72, 96, 106, 110, 132, 210, 216, 259, 267, 278, 302, 329, 357, 367, 383, 396, 424, 430, 1611], "ζ = 1/4*": [16, 30, 40, 49, 68, 84, 96, 106, 110, 123, 204, 215, 251, 276, 286, 312, 327, 353, 361, 380, 390, 428, 431, 1611], "ζ = 3/8*": [27, 30, 42, 60, 70, 93, 105, 108, 109, 125, 184, 222, 242, 285, 293, 324, 328, 346, 351, 378, 384, 431, 433, 1611], "ζ = 1/2": [30, 32, 47, 51, 90, 90, 93, 107, 109, 156, 158, 227, 237, 290, 294, 333, 336, 338, 339, 379, 381, 432, 435, 1611]}}, "density_of_states": {"bin_width_cm-1": 100, "percent_of_modes": [26, 16, 22, 23, 8, 0, 0, 0, 0, 0, 0, 0, 0, 0, 0, 2, 2]}, "mean_frequency_cm-1": 280, "mean_frequency_by_element_cm-1": {"Zn": 183, "O": 333, "F": 303}, "debye_temperature_of_the_mean_frequency_K": 538, "widest_gap_cm-1": 1155, "branch_groups": [{"branches": 23, "range_cm-1": [0, 438], "kinetic_energy_percent": {"F": 52, "Zn": 26, "O": 22}}, {"branches": 1, "range_cm-1": [1593, 1611], "kinetic_energy_percent": {"O": 100}}], "zero_point_energy_meV_per_atom": 52.1, "vibrational_free_energy_meV_per_atom": {"50 K": 51, "100 K": 47, "200 K": 30, "298 K": 4, "600 K": -116, "1000 K": -331}, "vibrational_entropy_J_per_K_mol_atoms": {"50 K": 4.5, "100 K": 10.8, "200 K": 21.6, "298 K": 29.6, "600 K": 45.3, "1000 K": 57.6}, "isochoric_heat_capacity_J_per_K_mol_atoms": {"50 K": 6.5, "100 K": 12.1, "200 K": 18.7, "298 K": 21.2, "600 K": 23.5, "1000 K": 24.3}, "isochoric_specific_heat_at_298_K_J_per_g_K": 0.711, "mean_on_site_force_constant_N_per_m": {"Zn": 183, "O": 409, "F": 113}, "rms_displacement_along_one_axis_at_298_K_Å": null, "rms_displacement_along_one_axis_at_0_K_Å": null, "rms_displacement_by_axis_at_298_K_Å": null}, "ground_state": {"method": "r²SCAN+rVV10", "program": "dft", "energy_above_hull_meV_per_atom": 92, "magnetic_order": "antiferromagnetic"}, "notes_on_the_results": {"notes": ["The mode of 11 cm⁻¹ at the zone-boundary point q = (1, 0, 0) is within the calculation's noise of zero, and so might be imaginary.", "The optical frequencies at Γ are without the shift of the longitudinal modes, which takes none above the highest.", "The zone's boundary is listed only where a wave doubles the cell. The softest mode there has 63% of its kinetic energy on Zn and 37% on F, and moves the atoms mostly along b.", "A mode at Γ or on the zone's boundary is too soft, beside the calculation's noise, to be sure of its frequency or that it's real, so the displacements are unsettled and may be far off, and the sums at 50 to 200 K are less sure than the rest.", "The forces are those of its calculated antiferromagnetic order at 0 K."]}, "run_times": {"this_property": ["r²SCAN+rVV10 single point, 157 runs (spin-polarised): from 8 s (16 atoms, 96 k-points) to 79 s (32 atoms, 48 k-points) on 16 vCPUs, summing to 72 min.", "PBEsol single point (16 atoms, 48 k-points, spin-polarised): 13 s on 4 vCPUs (AMD EPYC).", "PBEsol relaxation, 3 runs (16 atoms, spin-polarised): from 6 s (36 k-points, 2 steps) to 16 s (48 k-points, 14 steps) on 16 vCPUs, summing to 36 s.", "PBEsol single point with band energies, 2 runs (16 atoms, 144 k-points, spin-polarised): 17 s (bands at 74 k-points) and 20 s (bands at 147 k-points) on 16 vCPUs (AMD EPYC).", "PBEsol DFPT permittivity and Born charges with their ground state (16 atoms, 60 k-points, further k-points of its own for the field's response, spin-polarised): 25 s on 16 vCPUs (AMD EPYC).", "phonopy, phonon spectrum and thermal properties from given force constants (8 atoms): 5 s on 4 vCPUs (AMD EPYC).", "phonopy, phonon density of states from given force constants (8 atoms): 3 s on 4 vCPUs (AMD EPYC).", "phonopy, phonon dispersion from given force constants (8 atoms): 2 s on 4 vCPUs (AMD EPYC).", "Together these used 20 vCPU-hours."]}}